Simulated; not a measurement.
{"title": "On fluorinated monoclinic HfO₂(-111), with 18.3 F per nm², one Hf atom takes 3 NH₂ in exchange for the surface's halide", "sort": "ligand exchange", "process": "A model of a step in thermal atomic layer etching. Materials and reagents are varied systematically, so this pair needn't be a known or workable etch.", "surface": "fluorinated monoclinic HfO₂(-111), with 18.3 F per nm². The reacting atom is one of the top Hf atoms, chosen for its bonds to F. As prepared it has 5 F and 3 O as neighbours, of which 1 F is terminal. But the starting surface here is a rebuilt form that a search found, 1.19 eV below the prepared one in r²SCAN+rVV10, in which the Hf atom has already come out onto the surface, 6.3 Å from its site, and has 6 F as neighbours. An O and an F have also traded sites 8 Å from that atom, which gives 0.2 eV of that gain.", "notation": "Each energy is that of its equation's right side less the left, so it's negative where energy is released. What isn't in square brackets is a gas.", "series": [{"series": "On fluorides and fluorinated surfaces, a metal atom takes 3 NH₂ in exchange for the surface's halide", "what_changes": "the surface", "here": "fluorinated monoclinic HfO₂(-111), with 18.3 F per nm²"}, {"series": "On fluorinated monoclinic HfO₂(-111), with 18.3 F per nm², one Hf atom takes 3 of an anionic ligand in exchange for the surface's halide", "what_changes": "the ligand", "here": "NH₂"}, {"series": "On fluorinated monoclinic HfO₂(-111), with 18.3 F per nm², one Hf atom takes one NH₂ after another", "what_changes": "their number", "here": 3}], "method": {"slab": "The slab was cut from the bulk crystal, with 3 trilayers, of which the lowest is held. Some of the top layer's O were each exchanged for two F, at places that were sought with the learned potential PET-MAD and ranked in r²SCAN+rVV10. That layer is an oxyfluoride, with about a quarter of the F below the surface. Its back has the same ending, which is held too. For this record DFT relaxed all but the 48 held atoms of the slab's 132 (Hf₃₆O₄₈F₄₈), in a periodic cell of 11.87 by 12.09 Å at 114° (1.31 nm²) that is 30 Å high.", "dft": "Plane-wave PAW DFT in our DFT code, with a cutoff of 570 eV (around which the plane waves fade out), the Γ point alone, Gaussian smearing of 0.02 eV and a dipole correction. Each gas is one molecule in a box, at the same cutoff. Structures were converged on r²SCAN+rVV10's own forces, to 0.03 eV/Å unless a doubt says otherwise, by our optimiser, in which a learned potential only chooses the next point. Each energy is then a single point with a search for lower electronic states, magnetic ones included. The values in HSE06-D3(BJ), rev-vdW-DF2, RPBE and ωB97M-V are such single points on r²SCAN+rVV10's structures, and not those methods' own minima or saddles. RPBE has no dispersion term, so can put a state that dispersion binds, as it does a large adsorbed molecule, far too high.", "search": "Each changed surface was searched with the potential PET-MAD-S 1.6, learned from r²SCAN without spin, with D3(BJ) added, in 432 to 816 relaxations from random starts, short hot dynamics, ligands placed anew and hops of anions. Only forms in which every ligand is whole and bonded to the reacting atom, and no other metal atom has moved by over 1.6 Å, were counted. Those counts include a deeper search, from new starts and with more moves of anions, for the starting surface, the surface with 2 NH₂ on its Hf atom and 2 F fewer, the surface with 3 NH₂ on its Hf atom and 3 F fewer and the surface without its Hf atom and 4 F. The prepared surface stays the start unless DFT puts another form over 0.1 eV lower. A further search began from a form of the state before that DFT had relaxed. More starts were then made from these states' forms and their relatives' (with other ligands, or more or fewer, on this slab or a like one), and most were first relaxed and ranked with a second learned potential. Such a start led DFT to the given form of [the starting surface], [the surface with 2 NH₂ on its Hf atom and 2 F fewer], [the surface with 3 NH₂ on its Hf atom and 3 F fewer] and [the surface without its Hf atom and 4 F]. This record's counts and times leave out that ranking, and the starts that weren't kept. Molecules' shapes and spins were searched with the learned potential OrbMol-v2. DFT relaxed the lowest one or few of each, and its own lowest is given. A lower form may exist."}, "known_errors": ["This sort missed our check against the temperatures at which chlorosilanes and TiCl₄ begin to etch fluoride powders, which tests only an order. Over 17 cases, the energy of an atom's whole removal from one flat face in r²SCAN+rVV10 put 28 of 38 like pairs (74%) in the measured order, where the mark was 75% and chance gives 50%. Those cases rest on seven slabs, and no other ligand or sort of surface was tested.", "A search with twice the effort and another seed led DFT to a form of one of the changed surfaces over 0.1 eV lower in 11 of 46 repeated cases (by up to 1.33 eV). Those repeats were made without any deeper search. On halides, slabs with 1.5 to 2.1 times the atoms changed 12 cases' energies by 0.076 eV on average (2.1% of their mean size), and by at most 0.22. VASP, on the same structures and where it found the same total moments, changed 26 cases' energies by 0.035 eV on average (1.3% of their mean size), and by at most 0.18. A finer k-mesh changed 24 cases' energies by 0.007 eV on average (0.2% of their mean size), and by at most 0.08.", "With two or more ligands on the atom, one search alone can miss a far lower form. ", "Molecules and crystals passed our check of the changes between like cases, against measured or tabulated enthalpies, which include the vibrations that these energies lack. r²SCAN+rVV10's mean errors, with their shares of the enthalpies' mean size, were 0.17 eV (5%) for 19 sublimations of halides, 0.10 eV (9%) for 13 gaseous dimers and adducts, 0.31 eV (33%) for 9 gas reactions that each exchange two to four F for Cl (half of it from InF₃ alone) and 0.33 eV (35%) for 4 reactions that form gaseous acetylacetonates. In the first two groups its values mostly lie above the enthalpies. On r²SCAN+rVV10's structures the four shares were 4, 8, 50 and 52% in HSE06-D3(BJ); 11, 10, 39 and 46% in rev-vdW-DF2; 43, 42, 41 and 53% in RPBE; 4, 5, 35 and 24% in ωB97M-V.", "Energies are electronic ones, extrapolated to no smearing, with no zero-point, thermal or entropy terms and no spin–orbit coupling. They hold for this slab and coverage, and the slab's size wasn't varied for this case.", "These are differences between minima. No barrier was calculated, nor any decomposition of the ligands, and each gas is the one written molecule, though some would condense or form larger ones."], "doubts": ["Some of these results are doubtful; see the notes after them."], "values": [{"quantity": "energy to take up the last ligand from its acid", "definition": "[the surface with 2 NH₂ on its Hf atom and 2 F fewer] + NH₃ → [the surface with 3 NH₂ on its Hf atom and 3 F fewer] + HF", "eV": {"r²SCAN+rVV10": 0.75, "HSE06-D3(BJ)": 0.67, "rev-vdW-DF2": 0.81, "RPBE": 1.33, "ωB97M-V": 0.6}, "agreement": "The 4 methods with dispersion agree on the sign, and span 0.21 eV, or 28% of r²SCAN+rVV10's value. RPBE, without dispersion, has the same sign as r²SCAN+rVV10."}, {"quantity": "energy for the atom to leave with its ligands", "definition": "[the surface with 3 NH₂ on its Hf atom and 3 F fewer] → [the surface without its Hf atom and 4 F] + HfF(NH₂)₃", "eV": {"r²SCAN+rVV10": 4.33, "HSE06-D3(BJ)": 4.15, "rev-vdW-DF2": 3.44, "RPBE": 0.85, "ωB97M-V": 4.51}, "agreement": "The 4 methods with dispersion agree on the sign, and span 1.07 eV, or 25% of r²SCAN+rVV10's value. RPBE, without dispersion, has the same sign as r²SCAN+rVV10."}, {"quantity": "energy for the atom to leave as its plain halide", "definition": "[the starting surface] → [the surface without its Hf atom and 4 F] + HfF₄", "eV": {"r²SCAN+rVV10": 2.78, "HSE06-D3(BJ)": 2.59, "rev-vdW-DF2": 2.19, "RPBE": 1.03, "ωB97M-V": 2.87}, "agreement": "The 4 methods with dispersion agree on the sign, and span 0.68 eV, or 24% of r²SCAN+rVV10's value. RPBE, without dispersion, has the same sign as r²SCAN+rVV10."}, {"quantity": "energy of the whole removal from this site", "definition": "[the starting surface] + 3 NH₃ → [the surface without its Hf atom and 4 F] + HfF(NH₂)₃ + 3 HF", "eV": {"r²SCAN+rVV10": 6.46, "HSE06-D3(BJ)": 6.03, "rev-vdW-DF2": 5.74, "RPBE": 4.69, "ωB97M-V": 6.39}, "agreement": "The 4 methods with dispersion agree on the sign, and span 0.72 eV, or 11% of r²SCAN+rVV10's value. RPBE, without dispersion, has the same sign as r²SCAN+rVV10."}], "notes": ["With 2 NH₂, 1 of the surface's own O has changed site. That state's energy includes this, on which the methods can differ much.", "With 2 NH₂, the Hf atom has moved 6.4 Å from its place in the rebuilt surface.", "With 3 NH₂, 1 of the surface's own O has changed site. That state's energy includes this, on which the methods can differ much.", "With 3 NH₂, the Hf atom has moved 6.5 Å from its place in the rebuilt surface."], "states": {"about": "All of these are r²SCAN+rVV10's, unless a key names another method. An atom's number is its place in the cell, and a bonded neighbour is any atom within about 1.3 times the sum of the covalent radii. A slab's gap and edges are those of the whole thin slab at its k-points, surface states and underside included, so they aren't the material's own. Where a molecule has no bound empty level, its LUMO is a state of its box. The dipole is the whole cell's, and is positive where its positive end is on top. Numbers differ from state to state. Positions are those of the reacting atom, its ligands and their bonded neighbours, or of the atoms around a vacancy, with the vacuum along +z.", "each": [{"state": "the starting surface", "formula": "Hf₃₆O₄₈F₄₈", "other_starts_relaxed_by_dft_lie_higher_by_eV": [0.22, 0.35, 0.62, 0.67, 0.68, 0.76, 0.77, 0.9, 1.19], "bonded_neighbours_Å": {"Hf112": "F127 1.88, F131 1.89, F95 1.89, F125 2.19, F130 2.20, F128 2.22"}, "bonds_that_tie_it_to_the_surface_Å": {"Hf112": [2.19, 2.2, 2.22]}, "bader_charges_e": {"Hf112": 2.85}, "gap_eV": {"r²SCAN+rVV10": 5.09, "HSE06-D3(BJ)": 6.27}, "band_edges_from_the_vacuum_eV": {"r²SCAN+rVV10": {"highest_filled": -9.91, "lowest_empty": -4.83}, "HSE06-D3(BJ)": {"highest_filled": -10.78, "lowest_empty": -4.51}}, "dipole_e_Å": -0.24, "positions_Å": "F95 0.26 -3.77 18.75; Hf112 -0.50 -2.18 18.07; F125 -1.22 -0.74 16.59; F127 -1.98 -1.86 19.19; F128 0.85 -2.43 16.33; F130 -1.84 -3.41 16.84; F131 0.70 -0.86 18.68"}, {"state": "the surface with 2 NH₂ on its Hf atom and 2 F fewer", "formula": "Hf₃₆N₂H₄O₄₈F₄₆", "other_starts_relaxed_by_dft_lie_higher_by_eV": [0.47, 0.49, 0.64, 0.98, 0.98, 1.42, 1.42, 1.42, 1.44], "bonded_neighbours_Å": {"Hf112": "F100 1.88, F130 1.89, F127 2.19, F124 2.22, N134 2.21, N131 2.25"}, "bonds_that_tie_it_to_the_surface_Å": {"Hf112": [2.19, 2.22]}, "ligands'_bonds_to_metal_atoms_Å": ["NH₂: N131–Hf107 2.23, N131–Hf112 2.25", "NH₂: N134–Hf112 2.21, N134–Hf114 2.24"], "rise_from_its_starting_place_Å": -0.44, "bader_charges_e": {"Hf112": 2.75, "N131": -1.35, "N134": -1.36, "sum over the ligands": -1.11}, "gap_eV": {"r²SCAN+rVV10": 4.7, "HSE06-D3(BJ)": 5.79}, "dipole_e_Å": 0.05}, {"state": "the surface with 3 NH₂ on its Hf atom and 3 F fewer", "formula": "Hf₃₆N₃H₆O₄₈F₄₅", "other_starts_relaxed_by_dft_lie_higher_by_eV": [0.43, 0.43, 0.43, 0.43, 0.44, 1.96, 1.96, 1.96, 2.15], "bonded_neighbours_Å": {"Hf111": "F129 1.88, F125 2.03, N136 2.16, N133 2.19, N130 2.25, O108 2.33"}, "bonds_that_tie_it_to_the_surface_Å": {"Hf111": [2.03, 2.33]}, "ligands'_bonds_to_metal_atoms_Å": ["NH₂: N130–Hf106 2.23, N130–Hf111 2.25", "NH₂: N133–Hf111 2.19, N133–Hf113 2.26", "NH₂: N136–Hf102 2.32, N136–Hf111 2.16"], "rise_from_its_starting_place_Å": -0.78, "bader_charges_e": {"Hf111": 2.71, "N130": -1.35, "N133": -1.38, "N136": -1.39, "sum over the ligands": -1.71}, "gap_eV": {"r²SCAN+rVV10": 4.97, "HSE06-D3(BJ)": 6.07}, "band_edges_from_the_vacuum_eV": {"r²SCAN+rVV10": {"highest_filled": -8.44, "lowest_empty": -3.47}, "HSE06-D3(BJ)": {"highest_filled": -9.23, "lowest_empty": -3.16}}, "dipole_e_Å": 0.72, "positions_Å": "Hf102 -7.35 3.37 14.62; Hf106 -4.30 2.02 14.51; O108 -6.18 1.47 15.01; Hf111 -5.74 1.63 17.29; Hf113 -7.61 -0.25 14.97; F125 -4.20 0.63 16.42; F129 -5.34 1.62 19.14; N130 -4.20 3.06 16.48; H131 -3.32 2.87 16.94; H132 -4.38 4.05 16.61; N133 -7.35 0.16 17.18; H134 -8.25 0.44 17.57; H135 -7.11 -0.71 17.65; N136 -7.02 3.33 16.93; H137 -6.67 4.24 17.23; H138 -7.96 3.28 17.32"}, {"state": "NH₃", "formula": "NH₃", "bonded_neighbours_Å": {"H1": "N2 1.01"}, "bader_charges_e": {"H1": 0.35, "N2": -1.05}}, {"state": "HF", "formula": "HF", "bonded_neighbours_Å": {"H1": "F2 0.92"}, "bader_charges_e": {"H1": 0.72, "F2": -0.72}}, {"state": "the surface without its Hf atom and 4 F", "formula": "Hf₃₅O₄₈F₄₄", "other_starts_relaxed_by_dft_lie_higher_by_eV": [0.29, 0.32, 0.35, 0.35, 0.69, 0.93, 1.0, 1.0, 1.02, 1.18], "bonded_neighbours_Å": {"F124": "Hf105 1.89", "F126": "Hf111 1.89", "F121": "Hf103 1.89", "Hf105": "F124 1.89, F100 2.22, O93 2.11, O110 2.14, O88 2.18, O86 2.21, O80 2.23", "F123": "Hf106 1.90", "Hf112": "F127 1.87, F116 2.10, F99 2.22, F113 2.43, O85 2.05, O110 2.12, O88 2.14", "Hf106": "F123 1.90, F119 2.18, O89 2.10, O108 2.12, O85 2.14, O91 2.23, O79 2.27"}, "gap_eV": {"r²SCAN+rVV10": 5.04, "HSE06-D3(BJ)": 6.23}, "dipole_e_Å": -0.01, "positions_Å": "Hf105 -3.50 9.35 14.50; Hf106 2.61 13.06 14.53; Hf112 -0.61 10.79 15.18; F121 -6.46 10.78 16.63; F123 2.82 12.85 16.41; F124 -3.72 9.42 16.38; F126 -7.11 7.24 16.94"}, {"state": "HfF(NH₂)₃", "formula": "HfN₃H₆F", "bonded_neighbours_Å": {"Hf1": "F2 1.91, N9 2.02, N3 2.02, N6 2.02"}, "bader_charges_e": {"Hf1": 2.56, "F2": -0.73, "N3": -1.36, "N6": -1.36, "N9": -1.36}, "homo_lumo_gap_eV": {"r²SCAN+rVV10": 5.5, "HSE06-D3(BJ)": 5.95}, "positions_Å": "Hf1 9.07 8.00 8.30; F2 10.05 6.49 7.66; N3 7.09 7.59 8.41; H4 6.69 6.73 8.75; H5 6.34 8.17 8.06; N6 9.68 8.56 10.14; H7 10.65 8.59 10.45; H8 9.09 8.75 10.94; N9 9.29 9.60 7.08; H10 9.29 9.56 6.07; H11 9.51 10.54 7.36"}, {"state": "HfF₄", "formula": "HfF₄", "bonded_neighbours_Å": {"Hf1": "F5 1.89, F2 1.89, F4 1.89, F3 1.89"}, "bader_charges_e": {"Hf1": 2.78, "F5": -0.69}}]}, "notes_on_the_results": {"doubts": ["In the surface with 2 NH₂ on its Hf atom and 2 F fewer, 4 atoms that lay over 6 Å from the site have moved by over 0.9 Å, so its energy includes a wider rearrangement, and may depend on the cell.", "In the surface with 3 NH₂ on its Hf atom and 3 F fewer, 3 atoms that lay over 6 Å from the site have moved by over 0.9 Å, so its energy includes a wider rearrangement, and may depend on the cell."]}, "run_times": ["r²SCAN+rVV10 relaxation in our DFT code, with the learned potential PET-MAD choosing the steps, 55 runs (127 to 138 atoms): 49 to 379 s each on 16 vCPUs (AMD EPYC, AMD EPYC 9755, Intel Xeon).", "r²SCAN+rVV10 single point in our DFT code, with a search for lower electronic states, 55 runs (127 to 138 atoms): 107 to 649 s each on 16 vCPUs (AMD EPYC, AMD EPYC 9755, Intel Xeon, Intel Xeon 6975P-C).", "search for low forms with the learned potential PET-MAD and D3(BJ), 15 runs (127 to 138 atoms): 794 to 7,821 s each on 16 vCPUs (AMD EPYC, Intel Xeon).", "search for low forms with the learned potential PET-MAD and D3(BJ), 2 runs (132 atoms): 2,645 to 3,143 s each on 32 vCPUs (AMD EPYC).", "rev-vdW-DF2 single point in our DFT code, with a search for lower electronic states, 5 runs (127 to 138 atoms): 71 to 180 s each on 16 vCPUs (AMD EPYC, AMD EPYC 9755).", "RPBE single point in our DFT code, with a search for lower electronic states, 5 runs (127 to 138 atoms): 51 to 168 s each on 16 vCPUs (AMD EPYC, AMD EPYC 9755).", "HSE06-D3(BJ) single point in our DFT code, with a search for lower electronic states, 5 runs (127 to 138 atoms): 23 to 28 s each on one H100.", "ωB97M-V single point in our DFT code, with a search for lower electronic states, 5 runs (127 to 138 atoms): 56 to 73 s each on one H100.", "search for a molecule's low forms with the learned potential OrbMol-v2, 4 runs (2 to 11 atoms): 16 to 22 s each on 8 vCPUs (AMD EPYC, Intel Xeon).", "r²SCAN+rVV10 relaxation of a molecule in our DFT code, with the learned potential OrbMol-v2 choosing the steps, 4 runs (2 to 11 atoms): 12 to 88 s each on 16 vCPUs (AMD EPYC, Intel Xeon).", "r²SCAN+rVV10 single point of a molecule in our DFT code, with a search for lower electronic states, 4 runs (2 to 11 atoms): 32 to 81 s each on 8 vCPUs (AMD EPYC, Intel Xeon).", "rev-vdW-DF2 single point of a molecule in our DFT code, with a search for lower electronic states, 4 runs (2 to 11 atoms): 18 to 50 s each on 8 vCPUs (AMD EPYC, Intel Xeon).", "RPBE single point of a molecule in our DFT code, with a search for lower electronic states, 4 runs (2 to 11 atoms): 9 to 29 s each on 8 vCPUs (AMD EPYC, Intel Xeon).", "HSE06-D3(BJ) single point of a molecule in our DFT code, with a search for lower electronic states, 2 runs (2 to 4 atoms): 19 to 54 s each on 8 vCPUs (AMD EPYC, Intel Xeon).", "ωB97M-V single point of a molecule in our DFT code, with a search for lower electronic states, 2 runs (2 to 4 atoms): 66 to 191 s each on 8 vCPUs (AMD EPYC, Intel Xeon).", "HSE06-D3(BJ) single point of a molecule in our DFT code, with a search for lower electronic states (11 atoms): 13 s on one H100.", "ωB97M-V single point of a molecule in our DFT code, with a search for lower electronic states, 2 runs (5 to 11 atoms): 17 to 20 s each on one H100.", "HSE06-D3(BJ) single point of a molecule in our DFT code, with a search for lower electronic states (5 atoms): 11 s on one H200."]}